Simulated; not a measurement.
{"formula": "Pd8PtSb2", "space_group": "Immm", "property": "Mössbauer parameters", "of": {"nucleus": "121Sb"}, "method": {"name": "r²SCAN", "program": "dft", "known_error": "In our tests its isomer shifts missed 16 measured ones by 0.5 mm/s on average, and its quadrupole couplings missed 83 measured ones of various elements, three of them Sb's, by 10% in the median."}, "notes": ["The parameters are for atoms at rest. Velocities are for the γ ray of 37.13 keV. The coupling is eQVzz, for the ground level's tabulated quadrupole moment Q of −543 mb (Stone, IAEA, INDC(NDS)-0833, 2021).", "The isomer shift is against InSb, from the density at the nucleus by a straight line that is fitted to the measured shifts of 16 sites. In our tests that line put InSb itself at +0.47 mm/s, and not at zero. How well it ranks similar crystals hasn't been tested.", "Spin–orbit coupling is left out, which can move the gradients at and beside Pt and Sb. In our tests it moved some heavy elements' by next to nothing, and Bi's in Bi₂Se₃ by over half.", "Where the asymmetry is near 1, the signs and Vzz's axis say little."], "caution": "Some of these results are doubtful; see the notes after them.", "values": {"sites": {"Sb": {"isomer_shift_mm_per_s": 1.83, "quadrupole_coupling_mm_per_s": 0.48, "Vzz_1e21_V_per_m2": -1.1, "asymmetry": 0.82, "Vzz_axis": "along a"}}}, "structure": {"cell": {"a": 4.129, "b": 7.39, "c": 11.862}, "sites": [["Pd", "4g", 0, 0.2879, 0], ["Pd", "4i", 0, 0, 0.1528], ["Pd", "8l", 0, 0.232, 0.3408], ["Pt", "2b", 0, 0.5, 0.5], ["Sb", "4j", 0.5, 0, 0.317]], "relaxed_in": "r²SCAN", "starting_structure": "a calculated one from the Alexandria database"}, "ground_state": {"method": "r²SCAN", "program": "dft", "energy_above_hull_meV_per_atom": 21, "magnetic_order": "none"}, "notes_on_the_results": {"notes": ["At Sb, a coarser mesh of k-points changes the quadrupole coupling by 0.06 mm/s.", "By Löwdin's projections, Sb's valence shell holds 1.53 s and 3.22 p electrons, of which the p orbital along the axis of Vzz holds 1.08 electrons, and the two across it 1.07 each on average. These counts move charge from anions to cations, so they compare only between sites with like neighbours, and to about 0.03 electron. In our tests an imbalance of under 0.2 electron followed the gradient poorly. In a few test crystals an s electron was worth about −19 mm/s of shift, and a p electron +1."]}, "run_times": {"this_property": ["r²SCAN single point with electric field gradients (11 atoms, 1,080 k-points): 22 s on 16 vCPUs (AMD EPYC).", "r²SCAN single point with electric field gradients (11 atoms, 540 k-points): 33 s on 4 vCPUs (AMD EPYC).", "r²SCAN single point (11 atoms, 540 k-points): 54 s on 4 vCPUs (AMD EPYC).", "Together these used 12 vCPU-minutes."]}}